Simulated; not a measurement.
{"formula": "BiTa3O9", "space_group": "P2_1/m", "property": "quasiparticle band gap", "method": {"name": "G₀W₀ from r²SCAN, without phonons or spin–orbit coupling, but for the values that name the coupling", "program": "dft", "known_error": "In our tests on 47 oxides of early transition metals, G₀W₀ from r²SCAN was nearly always too wide: by 0.3 eV on average against ten band gaps, and by 1.2 against 37 edges of absorption. With Ti, V or Cr that is probably partly because our basis is incomplete."}, "notes": ["For the gap with spin–orbit coupling, each band edge is moved as the coupling moves it in r²SCAN.", "Excitons absorb light below this gap: by some tens of meV in a covalent semiconductor, by up to several tenths of an eV in an oxide, and by 1 to 4 eV where molecular ions or separate groups, such as NO₂⁻ or VO₄³⁻, hold them.", "The DFT code gives the quasiparticle levels, and our own scripts extrapolate them in plane waves and k-points and interpolate them onto a denser mesh of k-points.", "Coordinates of k are in the reciprocal axes of the conventional cell."], "caution": "Some of these results are doubtful; see the notes after them.", "structure": {"cell": {"a": 5.393, "b": 7.545, "c": 8.25, "beta": 92.55}, "sites": [["Bi", "2e", 0.0409, 0.25, 0.438], ["Ta", "2a", 0, 0, 0], ["Ta", "4f", 0.4729, 0.0062, 0.6995], ["O", "2e", 0.087, 0.25, 0.9838], ["O", "2e", 0.3518, 0.25, 0.6601], ["O", "2e", 0.435, 0.25, 0.3122], ["O", "4f", 0.1573, 0.5563, 0.789], ["O", "4f", 0.2664, 0.537, 0.4681], ["O", "4f", 0.3176, 0.55, 0.1228]], "relaxed_in": "r²SCAN", "starting_structure": "a calculated one from the Alexandria database"}, "values": {"band_gap_eV": 4.6, "gap_type": "direct, or nearly so", "valence_top_at": "zone-boundary point k = (0, 0, 0.5)", "conduction_bottom_at": "zone-boundary point k = (0, 0, 0.5)", "least_direct_gap_eV": 4.6, "numerical_error_eV": 0.08, "quasiparticle_weight_at_valence_top": 0.77, "quasiparticle_weight_at_conduction_bottom": 0.8, "gap_between_the_same_states_in_r²SCAN_eV": 3.43, "gap_between_the_same_states_with_bare_exchange_eV": 12.5, "band_gap_with_spin_orbit_eV": 4.42, "least_direct_gap_with_spin_orbit_eV": 4.42}, "ground_state": {"method": "r²SCAN", "program": "dft", "energy_above_hull_meV_per_atom": 11, "band_gap_eV": 3.42, "band_gap_with_spin_orbit_eV": 3.22, "magnetic_order": "none"}, "notes_on_the_results": {"notes": ["Other k-points, in another valley or along a flat band, lie so near an edge in energy that whether the gap is direct is too close to tell. Taken at face value, the valence band is 0.01 eV lower at the zone-boundary point k = (0.5, 0, 0) than at the zone-boundary point k = (0, 0, 0.5).", "On 16 k-points, with the screening and the empty bands cut off at 100 eV, G₀W₀'s gap is an unconverged 4.25 eV. Extrapolating the mesh, from 8 and 16 points, changes that by −0.01 eV. Extrapolating the basis, by runs with harder PAW files and cutoffs of up to 260 eV on a coarser mesh, and by a remainder that is fitted to higher cutoffs in small cells, changes it by +0.36 eV. The numerical error is about ±0.08 eV, mostly from the basis."]}, "run_times": {"this_property": ["G₀W₀@r²SCAN quasiparticle energies with their ground state, 4 runs (26 atoms): from 41 s (2 k-points, 870 bands, 100 eV screening cutoff) to 2.7 min (2 k-points, 1,772 bands, 165 eV screening cutoff) on 4 vCPUs (Intel Xeon), summing to 6.2 min.", "G₀W₀@r²SCAN quasiparticle energies with their ground state, 2 runs (26 atoms): 49 s (16 k-points, 870 bands, 100 eV screening cutoff) and 2.6 min (2 k-points, 3,351 bands, 260 eV screening cutoff) on 16 vCPUs.", "r²SCAN single point with band energies (26 atoms, 24 k-points, bands at 3 k-points): 18 s on 4 vCPUs (Intel Xeon Platinum 8259CL).", "r²SCAN+SOC single point with band energies (26 atoms, 24 k-points, with a search for the band edges over many further k-points): 39 s on 16 vCPUs (AMD EPYC).", "Together these used 92 vCPU-minutes."]}}